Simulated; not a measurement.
{"title": "Later ligand exchange, on amorphous SiO₂ with 4.1 OH per nm²: first Ni(iPr-amd)₂ binds at O–H and loses iPr-amd as HiPr-amd; and in this step the grafted group loses iPr-amd as HiPr-amd to another O–H", "sort": "later ligand exchange", "process": "Steps of this sort occur in a precursor's half-cycle of atomic layer deposition. These molecules and this surface are one of many combinations that were calculated for comparison, and need not be a working process.", "equation": "O–H* + O–Ni(iPr-amd)* → (O)₂Ni* + HiPr-amd", "notation": "A star marks what is bound to the surface. The atoms before a grafted atom count the surface's hydrogens that its ligands have taken, and it may be bonded to more. iPr-amd is N,N'-diisopropylacetamidinato.", "surface": "amorphous SiO₂ with 4.1 OH per nm², carrying the product of O–H* + Ni(iPr-amd)₂ → O–Ni(iPr-amd)* + HiPr-amd. Its Ni atom is bonded to one O of the face's own", "molecules": ["Ni(iPr-amd)₂, bis(N,N'-diisopropylacetamidinato)nickel", "HiPr-amd, N,N'-diisopropylacetamidine"], "series": [{"series": "on amorphous SiO₂ with 4.1 OH per nm²: first M(iPr-amd)₂ binds at O–H and loses iPr-amd as HiPr-amd; and in this step the grafted group loses iPr-amd as HiPr-amd to another O–H", "what_changes": "the central atom M", "here": "Ni"}, {"series": "on amorphous SiO₂ with 4.1 OH per nm²: first NiL₂ binds at O–H and loses L as HL; and in this step the grafted group loses L as HL to another O–H", "what_changes": "the ligand L", "here": "iPr-amd"}], "method": {"slab": "The slab was cut from a glass that the learned potential PET-MAD-S 1.6 quenched from the melt, and that r²SCAN+rVV10 relaxed to zero stress. Its lower part is held, and the cut bonds there are capped with H or OH. That potential chose which silanols to condense, and annealed the top, and r²SCAN+rVV10 then chose among several forms. This is one patch of 1.5 nm² of one glass, whose sites differ from each other and from other patches'. It has strained small rings, and hollows about 5 Å deep. The first exchange was kept to silanols with another Si's within 3.2 Å, so that a second is in reach. For this record DFT relaxed all but the 34 held atoms of the slab's 128 (NiSi₂₉C₈H₂₈N₂O₆₀), in a periodic cell of 12.05 by 12.04 Å at 91° (1.45 nm²) that is 27.5 Å high.", "dft": "Plane-wave PAW DFT in our DFT code, with a cutoff of 540 eV (around which the plane waves fade out), the Γ point alone, Gaussian smearing of 0.01 eV and a dipole correction. Each gas is one molecule in a box, at the same cutoff. Structures were converged on r²SCAN+rVV10's own forces, to 0.03 eV/Å unless a doubt says otherwise, by our optimiser, in which a learned potential only chooses the next point. Each energy is then a single point with a search for lower electronic states, magnetic ones included. The values in HSE06-D3(BJ), rev-vdW-DF2, RPBE and ωB97M-V are such single points on r²SCAN+rVV10's structures, and not those methods' own minima or saddles. RPBE has no dispersion term, so can put a state that dispersion binds, as it does a large adsorbed molecule, far too high.", "search": "Paths were searched with the potential PET-MAD (PET-MAD-S 1.6, learned from r²SCAN without spin), with D3(BJ) added. From 8 choices of reacting atoms it relaxed 224 poses with the bonds half made, tried to climb from 32 of them to saddles, and drove the bonds from 20 other starts, and found 27 paths, repeats included. The choices were of these sorts: at an OH bonded to one Si, with that group's own hydrogen; at an OH bonded to one Si, with the proton of a neighbour, an OH bonded to one Si. A second learned potential made 186 further searches for saddles. The path that is given began as the second potential's proposal. 6 of the lowest paths were then tried in DFT. The record gives one that runs downhill from the gas if there is one, and otherwise the lowest, preferring those without side reactions. Each saddle has a negative curvature in DFT, and was followed down on both sides. A lower path, or another reaction altogether, may exist.", "zero_point_terms": "They are harmonic, from the vibrations of 12 atoms at and around the reacting bonds, with all the others held. Each is for r²SCAN+rVV10's own states, and needn't suit a method whose value is between others. None is given for a value whose free molecule isn't wholly among those atoms.", "warnings": "The optimiser's points go through the program's interface for dynamics, which can warn of a trajectory's energy whenever the search jumps to an unrelated structure. A real change of electronic state at a given structure shows against its single point, and is then listed as a doubt."}, "known_errors": ["This sort of step missed our check against measurements. Against 4 measured apparent activation energies, of silanes with silica's OH and of water with Al–CH₃, with zero-point terms added, r²SCAN+rVV10 was off by 0.27 eV on average (31% of their mean size), and too low in 2. On the same structures the error was 0.26 eV (30%) in HSE06-D3(BJ), 0.28 eV (33%) in rev-vdW-DF2, 0.48 eV (56%) in RPBE. Of 5 differences over 0.3 eV between those cases, r²SCAN+rVV10 had the right sign in 3, and was off by 0.45 eV (55%) on average. One reference was measured in supercritical CO₂, and one is our slope through two measured rates. No barrier of a metal precursor, or on a nitride, was checked. As a rough test of energies, one molecule's ligand exchanges in r²SCAN+rVV10 released this share of a whole cycle's measured heat, which includes the film's condensation: 72% for Al₂O₃.", "In 97 random steps of this kind, searched with one potential, a second search with twice the tries found a path more than 0.1 eV lower, or one with no barrier, in 16, where barriers averaged 0.9 eV. Three slower ones hadn't ended, and neither search can find a mechanism that wasn't among its routes.", "On our structures, mostly of non-metals, VASP's single points repeated 133 of r²SCAN+rVV10's barriers to 0.008 eV on average (1% of their mean size), and 159 reaction energies to 0.012 eV (1%). A finer k-mesh moved such values by under 0.01 eV on average (under 1%), and by 0.17 eV at most.", "Energies are electronic ones, extrapolated to no smearing, with no zero-point, thermal or entropy terms and no spin–orbit coupling. They hold for this slab and coverage, and the slab's size wasn't varied for this case."], "doubts": ["Some of these results are doubtful; see the notes after them."], "reacting_bonds": {"site_and_mechanism": "at an OH bonded to one Si, with that group's own hydrogen", "bonds_to_form": ["H95–N108", "Ni101–O94"], "bonds_to_break": ["O94–H95"], "bonds_free_to_break_or_stay": ["Ni101–N105", "Ni101–N108"]}, "outcome": "Two saddles were found on the path. The path's largest rise is from the path's end to the products apart.", "values": [{"quantity": "barrier", "definition": "The energy of saddle 2 less that of the surface before the step. It's the path's largest rise from a minimum to a later saddle. The path itself starts 0.11 eV above the latter, and no barrier between those two was calculated.", "eV": {"r²SCAN+rVV10": 0.2, "HSE06-D3(BJ)": 0.2, "rev-vdW-DF2": 0.51, "RPBE": 0.59, "ωB97M-V": 0.19}, "agreement": "The slab's 4 methods with dispersion span 0.32 eV, or 160% of r²SCAN+rVV10's value.", "zero_point_term_to_add_eV": {"r²SCAN+rVV10": -0.09}}, {"quantity": "reverse barrier", "definition": "The energy of saddle 2 less that of the path's end. It's the largest such rise on the way back from the path's end.", "eV": {"r²SCAN+rVV10": 0.63, "HSE06-D3(BJ)": 0.67, "rev-vdW-DF2": 0.67, "RPBE": 0.66, "ωB97M-V": 0.73}, "agreement": "The slab's 4 methods with dispersion span 0.10 eV, or 16% of r²SCAN+rVV10's value.", "zero_point_term_to_add_eV": {"r²SCAN+rVV10": -0.15}}, {"quantity": "largest rise", "definition": "Each method's own largest rise from one state to a later one, between the reactants and the products, among the states that it calculated. In r²SCAN+rVV10 it's from the path's end to the products apart.", "eV": {"r²SCAN+rVV10": 2.58, "HSE06-D3(BJ)": 2.72, "rev-vdW-DF2": 2.25, "RPBE": 0.95, "ωB97M-V": 2.67}, "agreement": "The slab's 4 methods with dispersion span 0.47 eV, or 18% of r²SCAN+rVV10's value."}, {"quantity": "reaction energy", "definition": "The energy of the products apart less that of the surface before the step. It's negative where the step releases energy. The surface after was relaxed from this path's end, and may not be in its lowest form.", "eV": {"r²SCAN+rVV10": 2.15, "HSE06-D3(BJ)": 2.26, "rev-vdW-DF2": 2.09, "RPBE": 0.88, "ωB97M-V": 2.13}, "agreement": "The slab's 4 methods with dispersion agree on the sign, and span 0.17 eV, or 8% of r²SCAN+rVV10's value. RPBE, without dispersion, has the same sign as r²SCAN+rVV10."}, {"quantity": "reaction energy to the lowest product found", "definition": "The same equation's energy, to the lowest product found, which DFT relaxed from a like state that this or another case had reached on the same face. This case's series take this value. In it O96 is bonded to H95, Si72 and Ni101; O97 is bonded to Si74 and Ni101; O99 is bonded to Si79 and Ni101; Ni101 is bonded to O99, O97 and O96.", "eV": {"r²SCAN+rVV10": 1.53, "HSE06-D3(BJ)": 1.56, "rev-vdW-DF2": 1.73, "RPBE": 0.61, "ωB97M-V": 1.43}, "agreement": "The slab's 4 methods with dispersion agree on the sign, and span 0.30 eV, or 20% of r²SCAN+rVV10's value. RPBE, without dispersion, has the same sign as r²SCAN+rVV10."}, {"quantity": "reaction energy before anything leaves", "definition": "The energy of the path's end less that of the surface before the step.", "eV": {"r²SCAN+rVV10": -0.43, "HSE06-D3(BJ)": -0.47, "rev-vdW-DF2": -0.16, "RPBE": -0.07, "ωB97M-V": -0.53}, "agreement": "The slab's 4 methods with dispersion agree on the sign, and span 0.37 eV, or 86% of r²SCAN+rVV10's value. RPBE, without dispersion, has the same sign as r²SCAN+rVV10.", "zero_point_term_to_add_eV": {"r²SCAN+rVV10": 0.05}}, {"quantity": "desorption energy of what leaves", "definition": "The energy of the products apart less that of the path's end. It includes the surface's relaxation afterwards, and no barrier to it was searched for.", "eV": {"r²SCAN+rVV10": 2.58, "HSE06-D3(BJ)": 2.72, "rev-vdW-DF2": 2.25, "RPBE": 0.95, "ωB97M-V": 2.67}, "agreement": "The slab's 4 methods with dispersion agree on the sign, and span 0.47 eV, or 18% of r²SCAN+rVV10's value. RPBE, without dispersion, has the same sign as r²SCAN+rVV10."}], "rate_constants": {"about": "log₁₀ of rates in s⁻¹ over one saddle at one site, by harmonic transition-state theory. Each takes its method's energies, and r²SCAN+rVV10's quantum vibrations of the atoms that the zero-point terms cover, with those under 50 cm⁻¹ raised to that. The spread is that of the methods with dispersion. It isn't the whole error, since tunnelling, other paths, anharmonic motion and the other atoms' entropy are left out. None is given where a barrier is too low for the theory, or from a molecule that the method binds by under 3kT. They haven't been checked against measurements, and aren't rates of growth or etching.", "tables": [{"of": "From the surface before the step over saddle 2. The products lie above this saddle, so the whole step can be far slower.", "rates": [{"celsius": 100, "log10_per_second": {"r²SCAN+rVV10": 11.1, "HSE06-D3(BJ)": 11.1, "rev-vdW-DF2": 6.8, "RPBE": 5.9, "ωB97M-V": 11.2}, "spread_in_decades": 4.4}, {"celsius": 200, "log10_per_second": {"r²SCAN+rVV10": 11.4, "HSE06-D3(BJ)": 11.5, "rev-vdW-DF2": 8.1, "RPBE": 7.3, "ωB97M-V": 11.5}, "spread_in_decades": 3.4}, {"celsius": 300, "log10_per_second": {"r²SCAN+rVV10": 11.6, "HSE06-D3(BJ)": 11.7, "rev-vdW-DF2": 8.9, "RPBE": 8.2, "ωB97M-V": 11.7}, "spread_in_decades": 2.8}, {"celsius": 400, "log10_per_second": {"r²SCAN+rVV10": 11.8, "HSE06-D3(BJ)": 11.8, "rev-vdW-DF2": 9.4, "RPBE": 8.9, "ωB97M-V": 11.8}, "spread_in_decades": 2.4}]}, {"of": "Backwards from the path's end over saddle 2. The molecule can desorb instead, so this doesn't rank gases by how readily they react.", "rates": [{"celsius": 100, "log10_per_second": {"r²SCAN+rVV10": 6.2, "HSE06-D3(BJ)": 5.7, "rev-vdW-DF2": 5.6, "RPBE": 5.8, "ωB97M-V": 4.9}, "spread_in_decades": 1.3}, {"celsius": 200, "log10_per_second": {"r²SCAN+rVV10": 7.7, "HSE06-D3(BJ)": 7.3, "rev-vdW-DF2": 7.2, "RPBE": 7.4, "ωB97M-V": 6.6}, "spread_in_decades": 1.1}, {"celsius": 300, "log10_per_second": {"r²SCAN+rVV10": 8.6, "HSE06-D3(BJ)": 8.3, "rev-vdW-DF2": 8.2, "RPBE": 8.4, "ωB97M-V": 7.8}, "spread_in_decades": 0.8}, {"celsius": 400, "log10_per_second": {"r²SCAN+rVV10": 9.3, "HSE06-D3(BJ)": 9.0, "rev-vdW-DF2": 9.0, "RPBE": 9.1, "ωB97M-V": 8.6}, "spread_in_decades": 0.7}]}]}, "notes": ["HSE06-D3(BJ)'s values are less sure, since the program warned of saddle 2 (dispersion reference change)."], "states": {"about": "All of these are r²SCAN+rVV10's, unless a key names another method. An atom's number is its place in the cell, and a bonded neighbour is any atom within about 1.3 times the sum of the covalent radii, which at a saddle can be a mere contact. Energies count from the surface before the step, with any arriving gas far away. An imaginary wavenumber is from DFT's curvature along a direction that the optimiser's model gave, so its size is a lower limit. Stiff vibrations are the harmonic ones above 1300 cm⁻¹, of the atoms around the reacting bonds alone. Atoms' moments are Hirshfeld's. A slab's gap and edges are those of the whole thin slab at its k-points, surface states and underside included, so they aren't the material's own. Where a molecule has no bound empty level, its LUMO is a state of its box. The dipole is the whole cell's, and is positive where its positive end is on top.", "in_order": [{"state": "the surface before the step", "is": "a minimum", "energy_eV": 0.0, "lengths_Å": {"H95–N108": 7.18, "Ni101–O94": 4.99, "O94–H95": 0.97, "Ni101–N105": 1.99, "Ni101–N108": 1.86}, "stiff_vibrations_per_cm": [1325, 1336, 1369, 1562, 2961, 2986, 3724], "bonded_neighbours_Å": {"O94": "H95 0.97, Si72 1.61", "H95": "O94 0.97", "Ni101": "O97 1.86, N108 1.86, N105 1.99", "N105": "C106 1.31, C103 1.45, Ni101 1.99", "N108": "C106 1.36, C109 1.45, Ni101 1.86"}, "bader_charges_e": {"O94": -1.47, "H95": 0.64, "Ni101": 1.06, "N105": -1.29, "N108": -1.21}, "moments_muB": {"cell": 2.0, "Ni101": 1.52, "N105": 0.17, "N108": 0.16}, "gap_eV": {"r²SCAN+rVV10": 1.52, "HSE06-D3(BJ)": 2.96}, "band_edges_from_the_vacuum_eV": {"r²SCAN+rVV10": {"highest_filled": -5.22, "lowest_empty": -3.7}, "HSE06-D3(BJ)": {"highest_filled": -5.72, "lowest_empty": -2.76}}, "dipole_e_Å": -0.11}, {"state": "the path's start", "is": "a minimum", "energy_eV": 0.11, "lengths_Å": {"H95–N108": 4.63, "Ni101–O94": 3.96, "O94–H95": 0.97, "Ni101–N105": 2.0, "Ni101–N108": 1.86}}, {"state": "saddle 1", "is": "a saddle", "energy_eV": 0.17, "lengths_Å": {"H95–N108": 3.23, "Ni101–O94": 2.66, "O94–H95": 0.96, "Ni101–N105": 1.99, "Ni101–N108": 1.9}, "angles_deg": {"O94–H95–N108": 75, "Ni101–N108–H95": 73, "H95–O94–Ni101": 118, "N105–Ni101–O94": 102, "N108–Ni101–O94": 85}, "imaginary_wavenumber_per_cm": 79, "stiff_vibrations_per_cm": [1333, 1339, 1397, 1515, 2967, 2996, 3833], "bonded_neighbours_Å": {"O94": "H95 0.96, Si72 1.63", "H95": "O94 0.96", "Ni101": "O97 1.86, N108 1.90, N105 1.99", "N105": "C106 1.32, C103 1.45, Ni101 1.99", "N108": "C106 1.35, C109 1.45, Ni101 1.90"}, "bader_charges_e": {"O94": -1.45, "H95": 0.62, "Ni101": 1.12, "N105": -1.27, "N108": -1.24}, "moments_muB": {"cell": 2.0, "Ni101": 1.57, "N105": 0.15, "N108": 0.13}, "gap_eV": {"r²SCAN+rVV10": 1.38, "HSE06-D3(BJ)": 2.9}, "dipole_e_Å": -0.07}, {"state": "intermediate 1", "is": "a minimum", "energy_eV": 0.02, "lengths_Å": {"H95–N108": 2.66, "Ni101–O94": 2.09, "O94–H95": 0.96, "Ni101–N105": 1.96, "Ni101–N108": 2.0}}, {"state": "saddle 2", "is": "a saddle", "energy_eV": 0.2, "lengths_Å": {"H95–N108": 1.48, "Ni101–O94": 2.03, "O94–H95": 1.08, "Ni101–N105": 1.94, "Ni101–N108": 2.13}, "angles_deg": {"O94–H95–N108": 145, "Ni101–N108–H95": 67, "H95–O94–Ni101": 76, "N105–Ni101–O94": 101, "N108–Ni101–O94": 72}, "imaginary_wavenumber_per_cm": 400, "stiff_vibrations_per_cm": [1324, 1337, 1379, 1559, 2004, 2973, 3010], "bonded_neighbours_Å": {"O94": "H95 1.08, Si72 1.61, Ni101 2.03", "H95": "O94 1.08", "Ni101": "O97 1.87, O94 2.03, N105 1.94, N108 2.13", "N105": "C106 1.31, C103 1.46, Ni101 1.94", "N108": "C106 1.36, C109 1.47, Ni101 2.13"}, "bader_charges_e": {"O94": -1.49, "H95": 0.63, "Ni101": 1.2, "N105": -1.3, "N108": -1.26}, "moments_muB": {"cell": 2.0, "Ni101": 1.65}, "gap_eV": {"r²SCAN+rVV10": 1.95, "HSE06-D3(BJ)": 3.65}, "dipole_e_Å": 0.11}, {"state": "the path's end", "is": "a minimum", "energy_eV": -0.43, "lengths_Å": {"H95–N108": 1.02, "Ni101–O94": 1.87, "O94–H95": 1.89, "Ni101–N105": 1.93, "Ni101–N108": 2.84}, "stiff_vibrations_per_cm": [1340, 1352, 1433, 1488, 1616, 3029, 3052, 3308], "bonded_neighbours_Å": {"O94": "Si72 1.59, Ni101 1.87", "H95": "N108 1.02", "Ni101": "O97 1.85, O94 1.87, N105 1.93", "N105": "C106 1.31, C103 1.47, Ni101 1.93", "N108": "H95 1.02, C106 1.35, C109 1.46"}, "bader_charges_e": {"O94": -1.5, "H95": 0.48, "Ni101": 1.21, "N105": -1.27, "N108": -1.28}, "moments_muB": {"cell": 2.0, "Ni101": 1.65, "O94": 0.11}, "gap_eV": {"r²SCAN+rVV10": 1.8, "HSE06-D3(BJ)": 3.86}, "dipole_e_Å": 0.32}, {"state": "the surface after the step", "is": "a minimum", "lengths_Å": {"Ni101–O94": 1.74}, "bonded_neighbours_Å": {"O94": "Si72 1.62, Ni101 1.74", "Ni101": "O97 1.73, O94 1.74"}, "bader_charges_e": {"O94": -1.38, "Ni101": 1.13}, "moments_muB": {"cell": 2.0, "Ni101": 1.57, "O94": 0.2, "O97": 0.19}, "gap_eV": {"r²SCAN+rVV10": 2.2, "HSE06-D3(BJ)": 4.53}, "band_edges_from_the_vacuum_eV": {"r²SCAN+rVV10": {"highest_filled": -6.99, "lowest_empty": -4.78}, "HSE06-D3(BJ)": {"highest_filled": -8.16, "lowest_empty": -3.63}}, "dipole_e_Å": -0.11}, {"state": "the leaving gas", "is": "a molecule of C₈H₁₈N₂", "lengths_Å": {"H95–N108": 1.01}, "stiff_vibrations_per_cm": [1349, 1365, 1512, 1671, 2941, 3055, 3605], "bonded_neighbours_Å": {"H95": "N108 1.01", "N105": "C106 1.28, C103 1.45", "N108": "H95 1.01, C106 1.37, C109 1.46"}, "bader_charges_e": {"H95": 0.38, "N105": -1.26, "N108": -1.21}, "homo_lumo_gap_eV": {"r²SCAN+rVV10": 4.92, "HSE06-D3(BJ)": 5.2}}]}, "structures": {"about": "Positions in Å of the reacting groups and the atoms that hold them, with the vacuum along +z. The slab is periodic in its plane, so two bonded atoms may be printed a cell apart. The minima and saddles are r²SCAN+rVV10's.", "the path's start": "Si72 8.30 6.33 14.71; O94 7.11 7.16 15.42; H95 6.97 8.09 15.18; O97 7.30 2.87 16.15; Ni101 6.03 3.76 17.13; C102 2.25 2.89 15.61; C103 3.32 3.93 15.30; C104 4.21 3.51 14.14; N105 4.18 4.12 16.45; C106 4.08 5.09 17.32; C107 2.99 6.11 17.37; N108 5.16 5.04 18.15; C109 5.43 6.00 19.21; C110 6.48 5.41 20.13; C111 5.89 7.35 18.64; H112 1.59 2.75 14.74; H113 2.72 1.93 15.84; H114 1.64 3.20 16.46; H115 2.83 4.88 15.05; H116 5.00 4.24 13.98; H117 4.66 2.55 14.36; H118 3.64 3.41 13.22; H119 3.21 6.91 16.65; H120 2.03 5.68 17.09; H121 2.91 6.56 18.36; H122 4.51 6.15 19.78; H123 6.70 6.09 20.96; H124 7.41 5.25 19.57; H125 6.15 4.45 20.54; H126 6.80 7.21 18.05; H127 5.14 7.79 17.99; H128 6.09 8.05 19.45", "saddle 1": "Si72 8.47 5.90 14.61; O94 7.21 6.19 15.59; H95 6.64 6.95 15.43; O97 7.35 2.93 16.11; Ni101 6.15 4.13 16.89; C102 2.33 2.89 15.69; C103 3.33 3.98 15.30; C104 4.19 3.54 14.13; N105 4.23 4.26 16.41; C106 4.11 5.30 17.21; C107 2.93 6.21 17.28; N108 5.25 5.44 17.92; C109 5.47 6.45 18.93; C110 6.60 5.98 19.85; C111 5.81 7.81 18.31; H112 1.65 2.68 14.85; H113 2.85 1.97 15.94; H114 1.73 3.20 16.55; H115 2.78 4.89 15.03; H116 4.94 4.30 13.90; H117 4.71 2.62 14.38; H118 3.60 3.36 13.24; H119 3.00 6.96 16.49; H120 2.00 5.66 17.12; H121 2.88 6.73 18.23; H122 4.56 6.56 19.54; H123 6.79 6.71 20.63; H124 7.51 5.85 19.26; H125 6.35 5.03 20.31; H126 6.75 7.75 17.76; H127 5.03 8.14 17.63; H128 5.92 8.57 19.09", "saddle 2": "Si72 8.52 5.78 14.54; O94 7.19 5.89 15.45; H95 6.67 6.42 16.23; O97 7.40 2.92 16.11; Ni101 6.37 4.41 16.58; C102 2.47 3.44 16.68; C103 3.33 4.25 15.71; C104 3.86 3.36 14.60; N105 4.48 4.83 16.40; C106 4.51 5.98 17.02; C107 3.33 6.86 17.25; N108 5.78 6.29 17.40; C109 6.08 7.26 18.46; C110 7.42 6.88 19.07; C111 6.11 8.68 17.92; H112 1.63 2.99 16.15; H113 3.07 2.63 17.12; H114 2.08 4.06 17.49; H115 2.73 5.05 15.28; H116 4.45 3.93 13.88; H117 4.49 2.57 15.02; H118 3.04 2.88 14.08; H119 3.39 7.72 16.57; H120 2.39 6.35 17.07; H121 3.33 7.26 18.26; H122 5.32 7.18 19.25; H123 7.70 7.57 19.87; H124 8.21 6.92 18.30; H125 7.40 5.87 19.48; H126 6.87 8.78 17.14; H127 5.16 8.98 17.48; H128 6.35 9.39 18.72", "the path's end": "Si72 8.49 5.80 14.63; O94 7.28 5.97 15.65; H95 6.03 6.82 16.77; O97 7.27 2.96 16.07; Ni101 6.29 4.52 16.29; C102 2.81 3.18 16.73; C103 3.37 4.16 15.70; C104 3.95 3.42 14.52; N105 4.43 5.00 16.30; C106 4.14 6.10 16.96; C107 2.76 6.48 17.39; N108 5.15 6.92 17.30; C109 5.13 7.97 18.32; C110 6.42 7.87 19.13; C111 4.96 9.34 17.69; H112 2.04 2.56 16.27; H113 3.61 2.52 17.09; H114 2.37 3.70 17.59; H115 2.57 4.81 15.34; H116 4.38 4.10 13.78; H117 4.72 2.72 14.85; H118 3.17 2.83 14.03; H119 2.61 7.56 17.30; H120 1.99 5.97 16.81; H121 2.61 6.21 18.43; H122 4.28 7.76 18.98; H123 6.43 8.64 19.90; H124 7.28 8.03 18.48; H125 6.52 6.89 19.60; H126 5.80 9.55 17.03; H127 4.05 9.41 17.11; H128 4.94 10.11 18.47"}, "notes_on_the_results": {"doubts": ["The step draws O97 and O94, which are to hold Ni101, from 4.4 to 3.3 Å apart. Its energies include any strain of that, and may be far lower at a closer pair.", "This path's product lies 0.6 eV above the lowest that was found in r²SCAN+rVV10, so the rise to it is this path's alone, and the step's may be far lower."]}, "run_times": ["search for the lowest product with the learned potential PET-MAD and D3(BJ), 2 runs (128 to 156 atoms): 677 to 1,195 s each on 16 vCPUs (AMD EPYC, Intel Xeon).", "first guesses at the step's saddles with the learned potential PET-MAD and D3(BJ), 2 runs (128 to 156 atoms): 697 to 1,059 s each on 16 vCPUs (AMD EPYC, Intel Xeon).", "relaxations with a learned potential, and not DFT, 2 runs (100 to 128 atoms): 14 to 41 s each on one shared H100.", "checks of the proposed structures with the learned potential PET-MAD and D3(BJ), 3 runs (128 to 156 atoms): 272 to 345 s each on 8 vCPUs (AMD EPYC, Intel Xeon).", "r²SCAN+rVV10 relaxation in our DFT code, with the learned potential PET-MAD choosing the steps, 13 runs (100 to 128 atoms): 30 to 1,048 s each on 16 vCPUs (AMD EPYC, AMD EPYC 9755, Intel Xeon).", "r²SCAN+rVV10 single point in our DFT code, with a search for lower electronic states, 18 runs (100 to 128 atoms): 40 to 648 s each on 16 vCPUs (AMD EPYC, AMD EPYC 9755, Intel Xeon).", "r²SCAN+rVV10 relaxation of a molecule in our DFT code, with the learned potential PET-MAD choosing the steps (55 atoms): 195 s on 16 vCPUs (AMD EPYC).", "r²SCAN+rVV10 single point of a molecule in our DFT code, with a search for lower electronic states (55 atoms): 67 s on 16 vCPUs (AMD EPYC).", "search for the step's paths with the learned potential PET-MAD and D3(BJ) (128 atoms): 5,910 s on 16 vCPUs (Intel Xeon).", "searches for saddles and their ends with a learned potential, and not DFT, 3 runs (128 atoms): 49 to 629 s each on one shared H100.", "turning groups about their bonds, with no energies: 4 s on 4 vCPUs (AMD EPYC).", "r²SCAN+rVV10 search for saddles and their ends in our DFT code, with the learned potential PET-MAD choosing the steps (128 atoms): 4,502 s on 16 vCPUs (AMD EPYC).", "r²SCAN+rVV10 relaxation of a molecule in our DFT code, with the learned potential PET-MAD choosing the steps, 2 runs (28 atoms): 56 to 61 s each on 8 vCPUs (AMD EPYC).", "r²SCAN+rVV10 single point of a molecule in our DFT code, with a search for lower electronic states, 2 runs (28 atoms): 63 to 84 s each on 8 vCPUs (AMD EPYC 9755).", "rev-vdW-DF2 single point in our DFT code, with a search for lower electronic states, 2 runs (100 to 128 atoms): 109 to 124 s each on 16 vCPUs (AMD EPYC 9755, Intel Xeon).", "RPBE single point in our DFT code, with a search for lower electronic states, 2 runs (100 to 128 atoms): 85 to 131 s each on 16 vCPUs (AMD EPYC 9755, Intel Xeon).", "HSE06-D3(BJ) single point in our DFT code, with a search for lower electronic states (100 atoms): 19 s on one H100.", "ωB97M-V single point in our DFT code, with a search for lower electronic states, 2 runs (100 to 128 atoms): 47 to 66 s each on one H100.", "rev-vdW-DF2 single point of a molecule in our DFT code, with a search for lower electronic states (28 atoms): 37 s on 8 vCPUs (AMD EPYC 9755).", "RPBE single point of a molecule in our DFT code, with a search for lower electronic states (28 atoms): 18 s on 8 vCPUs (AMD EPYC 9755).", "HSE06-D3(BJ) single point of a molecule in our DFT code, with a search for lower electronic states (28 atoms): 10 s on one H100.", "ωB97M-V single point of a molecule in our DFT code, with a search for lower electronic states (28 atoms): 25 s on one H100.", "HSE06-D3(BJ) single point in our DFT code, with a search for lower electronic states (128 atoms): 1,694 s on 16 vCPUs (Intel Xeon).", "rev-vdW-DF2 single points on 4 structures in our DFT code, with a search for lower electronic states (128 atoms): 455 s on 16 vCPUs (AMD EPYC 9755).", "RPBE single points on 4 structures in our DFT code, with a search for lower electronic states (128 atoms): 387 s on 16 vCPUs (AMD EPYC 9755).", "HSE06-D3(BJ) single points on 4 structures in our DFT code, with a search for lower electronic states (128 atoms): 3,060 s on 16 vCPUs (AMD EPYC 9755).", "ωB97M-V single points on 4 structures in our DFT code, with a search for lower electronic states (128 atoms): 270 s on one H100.", "r²SCAN+rVV10 force constants by finite differences in our DFT code, 5 runs (100 to 128 atoms): 426 to 2,686 s each on 16 vCPUs (AMD EPYC, Intel Xeon).", "r²SCAN+rVV10 force constants by finite differences in our DFT code (28 atoms): 747 s on 8 vCPUs (AMD EPYC 9755)."]}